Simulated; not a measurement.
{"formula": "SrB2TeO6", "space_group": "R-3", "property": "band gap under pressure", "method": {"name": "r²SCAN, from cells of slightly less and more volume with the shape and atoms relaxed, at 0 K", "program": "dft", "known_error": "In our tests of r²SCAN on nine mostly stiff crystals without moments, the gap's dE/d ln V was on average 1.0 eV from the measured one and its dE/dP 7 meV per GPa, though a soft crystal's error per GPa can be many times that."}, "notes": ["The slopes leave out spin–orbit coupling, which can change them.", "The remaining notes are on the crystal's structure and ground state.", "The gap in r²SCAN is typically 20 to 30% too narrow, by our tests.", "With spin–orbit coupling a gap in r²SCAN is usually too narrow, so it needn't be nearer the real one than the gap without."], "caution": "Some of these results are doubtful; see the notes after them.", "values": {"gap_slope_with_pressure_meV_per_GPa": 5.6, "gap_slope_with_log_volume_eV": -0.57, "least_direct_gap_slope_with_log_volume_eV": -0.57, "hydrostatic_bulk_modulus_GPa": 101}, "structure": {"cell": {"a": 5.049, "c": 17.365}, "sites": [["Sr", "3a", 0, 0, 0], ["B", "6c", 0, 0, 0.2394], ["Te", "3b", 0, 0, 0.5], ["O", "18f", 0.0322, 0.2876, 0.2418]], "relaxed_in": "r²SCAN", "starting_structure": "a calculated one from the Open Quantum Materials Database"}, "ground_state": {"method": "r²SCAN", "program": "dft", "energy_above_hull_meV_per_atom": 135, "band_gap_eV": 3.29, "band_gap_with_spin_orbit_eV": 3.18, "magnetic_order": "none"}, "notes_on_the_results": {"notes": ["With 2% less and more volume (steps of 0.02 in ln V), and the shape and atoms relaxed, the pressure changes by +2.12 and −1.92 GPa, which is a bulk modulus of 101 GPa. Each 1% of volume changes a by 0.18% and c by 0.65%.", "The r²SCAN gap changes by +10 meV when squeezed and by −12 meV when stretched, so dE/d ln V is −0.57 eV and dE/dP is 5.6 meV per GPa.", "The gap stays direct, so the least direct gap has nearly the same slope.", "A slope of under 1 eV in the volume is within the method's error, so even its sign is unsure."]}, "run_times": {"this_property": ["r²SCAN relaxation in a fixed cell, 5 runs (10 atoms, 320 k-points): from 6 s (1 step) to 11 s (5 steps) on 16 vCPUs (AMD EPYC), summing to 43 s.", "r²SCAN single point with band energies, 3 runs (10 atoms, 81 k-points, bands at 52 k-points): 8 to 10 s each on 4 vCPUs (AMD EPYC), summing to 27 s.", "Together these used 13 vCPU-minutes."]}}